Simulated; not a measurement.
{"fragment": "Cp", "formula": "C5H5", "abbreviations": {"Cp": "cyclopentadienyl, C5H5"}, "face": "tetragonal MoSi₂(112)", "about": "Part of a network of reactions for the thermal atomic layer deposition of MoSi2 on itself. The slab was cut from the crystal at rev-vdW-DF2's lattice (a = 3.215, c = 7.867 Å), and is 8.3 Å thick, with its lowest 57% of atoms held and Si outermost. In rev-vdW-DF2 it had the lowest surface energy of 19 endings of 9 low-index faces that aren't polar, each in its smallest cell, at chemical potentials midway between those of the film's equilibria with its two neighbouring solids. In rev-vdW-DF2's tests of this slab with Cl, CO and an adatom, a finer k-mesh than the energies' moved an energy of adsorption by up to 0.02 eV (1.8%), a wider cell (where the site was the same) by 0.03 eV (2.3%), and more held layers by 0.09 eV (7.4%), where the percentages are of those energies' mean size. Its outer atoms shift off their symmetric places, in patterns that lie within 0.02 eV a cell of one another. The film is taken to be this form of the crystal, though it may grow in another, or be amorphous.", "method": "Plane-wave PAW DFT. rev-vdW-DF2 made the structures and vibrations, from starts that learned potentials proposed, and r²SCAN+rVV10, optB88-vdW and RPBE are single points on those structures. optB88-vdW is close kin to rev-vdW-DF2, so their agreement shows little, and RPBE has no dispersion, so it binds large fragments too weakly. A star marks what is adsorbed. Each fragment is alone in its cell on a clean face, where a film that grows is crowded and rough. Energies are electronic, with no zero-point energy unless they say so. The slab is Mo24Si60, with its lowest 48 atoms held, in a cell of 1.24 nm² by 25 Å, with a dipole correction. Its k-mesh is 2×2 shifted for structures and 3×3 for energies, which are extrapolated from a Gaussian smearing of 0.2 eV. Each energy had a search for lower electronic states. rev-vdW-DF2's also tested for a magnet, and the other methods have spin only where it found one. Free molecules and solids were relaxed in rev-vdW-DF2 too, in cells and meshes of their own, and each method has one cutoff for them and the slab. Atoms count as bonded within 1.22 times the sum of their covalent radii plus 0.1 Å, and hollows of different stacking aren't told apart. Wavenumbers are with the slab held still, so by the reduced mass the stretch of a bond to one of its atoms is too low, by up to about half where that atom is much the lighter.", "search": "The learned potential PET-MAD relaxed 112 starts, which were made by docking it at random sites. It then tried 96 changes to the lowest. Another learned potential relaxed 144 more starts. DFT relaxed 3 of the proposed structures.", "known_errors": ["Against 9 binding energies of H, O and small molecules on Ru, Rh and Ir, derived from measurements, the mean absolute error was 0.33 eV (29% of the mean size) in rev-vdW-DF2, 0.49 (43%) in r²SCAN+rVV10, 0.33 (29%) in optB88-vdW and 0.29 (25%) in RPBE. In rev-vdW-DF2, all of them were too strong. RPBE's error is mostly that of NH₃ and two alkanes, which it binds too weakly or not at all. In rev-vdW-DF2, 7 differences between them of over 0.2 eV (0.61 on average) were 25% off, and 100% had the right sign. So rev-vdW-DF2 missed our pass mark (0.2 eV and 25%, with differences under 50% off and 85% right in sign). Trends between faces are barely tested. No measured case had a halogen, a precursor or a large ligand, or was on Mo or a compound.", "A random 75 early fragments were searched again, about three times as hard and from another seed. In rev-vdW-DF2 that found a state over 0.1 eV lower (3% of a mean formation energy) in 6 of them, by at most 0.8 eV. The larger ones among them had had about 50 to 65 starts on PET-MAD, where later ones have 112."], "formation_energy_eV": {"reaction": "5 CH4(g) → (Cp)* + 7.5 H2(g)", "rev-vdW-DF2": 4.96, "r²SCAN+rVV10": 5.64, "optB88-vdW": 4.89, "RPBE": 6.39, "range": "1.50 eV, 27% of their mean size (0.75 eV without RPBE)", "signs": "agree"}, "in_rev-vdW-DF2": {"bonded": "C to 1 Si (×3)", "bonds_to_the_slab_Å": {"C5–Si(s)": [1.99], "C7–Si(s)": [1.96], "C9–Si(s)": [2.0]}, "own_bonds_Å": {"C1–C3": 1.35, "C3–C5": 1.49, "C5–C7": 1.56, "C1–C9": 1.49, "C7–C9": 1.56}, "bader_charge_e": -1.6, "bader_charges_e": {"C1": -0.05, "C3": -0.05, "C5": -0.53, "C7": -0.59, "C9": -0.52}, "work_function_eV": {"clean": 4.58, "with_it": 4.24}, "largest_move_of_a_slab_atom_Å": 1.29, "poses_and_their_eV_above_it_on_the_structures_mesh": [["C to 1 Si (×3)", 0.0], ["C to 1 Si", 0.07]], "structure_Å": "C1 0.00 0.00 2.46; H2 -0.17 -1.06 2.68; C3 -0.96 0.95 2.47; H4 -2.01 0.77 2.70; C5 -0.45 2.27 2.00; H6 -0.72 3.13 2.64; C7 1.09 2.06 1.88; H8 1.60 2.56 2.73; C9 1.31 0.51 1.98; H10 2.17 0.25 2.62; Si(s) -1.16 2.67 0.18; Si(s) 1.83 2.82 0.24; Si(s) 1.71 -0.23 0.17"}, "notes_on_the_results": {"doubts": ["It moves an atom of the slab by 1.29 Å, so it doesn't simply lie on the face as that was cut."]}, "run_times": ["a search for a fragment's poses with the learned potential PET-MAD (94 atoms): 641 s on 16 vCPUs (AMD EPYC).", "relaxations with a learned potential, and not DFT (94 atoms): 26 s on one shared H100.", "rev-vdW-DF2 relaxation of a slab, 4 runs (84 to 94 atoms): 23 to 383 s each on 16 vCPUs (AMD EPYC, Intel Xeon).", "rev-vdW-DF2 single point on a slab, with a search for lower electronic states, 3 runs (84 to 94 atoms): 16 to 518 s each on 16 vCPUs (AMD EPYC, Intel Xeon).", "r²SCAN+rVV10 single point on a slab, with a search for lower electronic states, 2 runs (84 to 94 atoms): 92 to 151 s each on 16 vCPUs (AMD EPYC).", "optB88-vdW single point on a slab, with a search for lower electronic states, 2 runs (84 to 94 atoms): 29 to 47 s each on 16 vCPUs (AMD EPYC).", "RPBE single point on a slab, with a search for lower electronic states, 2 runs (84 to 94 atoms): 33 to 41 s each on 16 vCPUs (AMD EPYC).", "rev-vdW-DF2 force constants of an adsorbate by finite differences in the DFT code, 2 runs (94 atoms): 386 to 419 s each on 16 vCPUs (AMD EPYC)."]}